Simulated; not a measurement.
{"formula": "MgPd3Ga2", "space_group": "P4/mmm", "property": "optical response and colour of a metal", "method": {"name": "r²SCAN", "program": "dft", "known_error": "In our tests on 21 metals, its reflectance near 633 nm missed the measured one by 4 percentage points in the median, but by 19 to 28 in copper, TiN and AuAl₂, and in an earlier test by 38 in VN."}, "notes": ["The spectrum is that of independent particles, without local fields or spin–orbit coupling. The free electrons' damping isn't calculated, but taken as 0.1 eV. The transitions between bands are smeared by 0.1 eV, and their lifetimes, which would smooth peaks and dips, are left out.", "A reflectance is a flat surface's at normal incidence, and the colour is that of its mirror reflection in daylight. They and ε are means over polarisations. The film is free-standing and has that mean ε, and the sunlight is AM1.5G. The sphere is far smaller than the wavelength, and a value for a range is a mean over photon energy.", "The lowest plasmon is taken as the first energy at which ε₁ rises through zero with an ε₂ under 2, or under 5 if that zero is sharp. The strongest peak of energy loss can lie far higher. Over 8 eV ε₁ often grazes zero, so the plasmon can be many eV wide, and another zero could have counted. Its energy hasn't been tested against measurement."], "caution": "The crystal's structure or ground state is in some doubt; see the notes after the results.", "values": {"unscreened_plasma_energy_of_free_electrons_eV": 6.97, "least_unscreened_plasma_energy_over_polarisations_eV": 6.16, "polarisation_of_plasmon_and_onset": "across c", "lowest_plasmon_eV": 12.93, "interband_onset_eV": null, "reflectance_percent": {"450 nm": 41, "550 nm": 46, "633 nm": 71, "650 nm": 75}, "permittivity_at_633_nm": {"ε1": -7.7, "ε2": 4.9}, "interband_ε2": {"0.5 eV": 48, "0.75 eV": 36, "1 eV": 26, "1.25 eV": 11, "1.5 eV": 6.2, "2 eV": 4.4, "3 eV": 7.7, "5 eV": 6.5}, "plasmonic_quality_−ε1/ε2_at_633_nm": 1.6, "colour_CIELAB": {"L*": 76, "a*": 12, "b*": 11, "C*": 16}, "sunlight_absorbed_by_an_opaque_piece_percent": 28, "daylight_through_a_10_nm_film_percent": 52, "width_of_hyperbolic_range_eV": 0.0, "absorption_of_a_small_sphere_in_water_um2_per_um3": {"400 to 700 nm": 32, "700 to 1350 nm": 2.4}, "mean_interband_ε2_from_800_to_2500_nm": 24}, "structure": {"cell": {"a": 3.068, "c": 9.54}, "sites": [["Mg", "1a", 0, 0, 0], ["Pd", "1d", 0.5, 0.5, 0.5], ["Pd", "2h", 0.5, 0.5, 0.1864], ["Ga", "2g", 0, 0, 0.3368]], "relaxed_in": "r²SCAN", "starting_structure": "a calculated one from the Alexandria database"}, "ground_state": {"method": "r²SCAN", "program": "dft", "energy_above_hull_meV_per_atom": 47, "magnetic_order": "none"}, "notes_on_the_results": {"notes": ["The free electrons' plasma energy is 6.97 eV (7.3 across c and 6.2 along c). The plasmon is given for light polarised across c, where the crystal conducts best. That polarisation's ε₁ first rises through zero at 3.37 eV, but with an ε₂ of 7.3 that is too damped to count as a plasmon. The lowest zero that is sharp, or has little loss, is the plasmon at 12.93 eV.", "Up to 8 eV, the mean ε₂ of the transitions between bands has a local peak of 7.8 at 3.1 eV. For light polarised across c, the ε₂ of the transitions between bands is already over 1 at 0.3 eV, the lowest energy that is looked at, so no onset is given. A clear window, in which it stays under 1 just above the plasmon, is looked for only where the plasmon lies under 5 eV.", "At 633 nm, depending on the polarisation, it reflects 69% across c and 75% along c, a contrast of 7 points by the unrounded values.", "Between 0.5 and 5 eV, a small sphere of it in water absorbs with its most prominent peak at 2.09 eV, where its cross-section for each volume is 39 μm² per μm³ and ε is −3.7 + 5.0i for the polarisation that absorbs most. By 5 eV that cross-section has risen further, to 54. The sphere's plasmon needs ε₁ near −3.5 and a small ε₂.", "From 2.79 eV to 3.19 eV, ε₁ is negative for one polarisation and positive for another, and that is the widest of several such stretches. But to count as hyperbolic it has to be larger in size than ε₂ in both, and no such range is 0.05 eV wide. Within that stretch it comes nearest at 2.96 eV, where ε is −0.69 + 7.8i across c and 0.27 + 8.0i along c.", "The remaining notes are on the crystal's structure and ground state.", "Another structure of this formula, one from Alexandria in space group P-3m1, lies 23 meV per atom below the crystal."]}, "run_times": {"this_property": ["r²SCAN single point with independent-particle optics (6 atoms, 726 k-points, 363-point k-mesh for the optics, 90 bands, k·p interpolation between the k-points): 49 s on 4 vCPUs (Intel Xeon)."]}}